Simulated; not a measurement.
{"formula": "C3H2N6O2", "space_group": "P2_12_12_1", "property": "refractive index and optical absorption", "method": {"name": "r²SCAN+rVV10 by independent particles, moved to HSE06's gap, without excitons, local fields, phonons or spin–orbit coupling", "program": "dft", "known_error": "In our tests on three crystals of molecules or rare-gas atoms the refractive index was 6 to 9% too high, partly because their relaxed cells are denser than the measured ones."}, "notes": ["Local fields, which are strong in a molecule or a molecular ion, would lower the index most along its bonds, and can halve the birefringence, though they hardly changed a carbonate's.", "The onsets rest on HSE06's gap, which is too narrow in such crystals, and leave out excitons, which lower a real edge and so take back much of that error, or reverse it. In our two tests, that gap lay 0.3 and 0.4 eV above the measured edge of absorption.", "Coordinates of k are in the reciprocal axes of the conventional cell.", "The remaining notes are on the crystal's structure and ground state.", "In a crystal of molecules, the gap in r²SCAN+rVV10 was typically 35 to 45% narrower than by G₀W₀ in our tests."], "values": {"refractive_index_at_long_wavelengths": 1.72, "electronic_permittivity": 2.97, "refractive_index_at_589_nm": 1.76, "refractive_index_at_589_nm_by_polarisation": {"along a": 1.84, "along b": 1.58, "along c": 1.83}, "birefringence_at_long_wavelengths": 0.236, "birefringence_at_589_nm": 0.252, "abbe_number": 32, "onset_of_direct_absorption_at_1_per_μm_eV": 5.09, "onset_above_band_gap_eV": 0.02, "onset_of_direct_absorption_at_10_per_μm_eV": 5.38, "direct_absorption_at_589_nm_per_μm": 0, "efficiency_of_an_ideal_solar_cell_0.5_μm_thick_by_direct_absorption_percent": 0.0}, "structure": {"cell": {"a": 5.36, "b": 6.027, "c": 17.324}, "sites": [["C", "4a", 0.045, 0.0244, 0.4607], ["C", "4a", 0.2202, 0.052, 0.9282], ["C", "4a", 0.2334, 0.0541, 0.2338], ["H", "4a", 0.0617, 0.9788, 0.9586], ["H", "4a", 0.2093, 0.2331, 0.9317], ["O", "4a", 0.0791, 0.4479, 0.3469], ["O", "4a", 0.2338, 0.1324, 0.1056], ["N", "4a", 0.008, 0.8697, 0.8207], ["N", "4a", 0.0496, 0.8442, 0.7471], ["N", "4a", 0.1211, 0.0429, 0.1584], ["N", "4a", 0.1437, 0.578, 0.0137], ["N", "4a", 0.1316, 0.9627, 0.2954], ["N", "4a", 0.2007, 0.9857, 0.8476]], "relaxed_in": "r²SCAN+rVV10", "starting_structure": "a measured one from the Crystallography Open Database"}, "ground_state": {"method": "r²SCAN+rVV10", "program": "dft", "energy_above_hull_meV_per_atom": 635, "magnetic_order": "none"}, "notes_on_the_results": {"notes": ["Every transition is moved up by 1.36 eV, which makes the least direct gap 5.09 eV, as in HSE06. That is also its band gap, to within 0.02 eV.", "The transition across r²SCAN+rVV10's least direct gap, at a point near k = (0.4, 0.07, 0), is weak: its Kane energy 2|p|²/m is 0.05 eV, as a mean over polarisations (0.03 along a, 0.00 along b and 0.11 along c). Several states lie at each end, and the Kane energy is summed over those at one end. The first transition at that point whose mean Kane energy is 1 eV or more lies 0.46 eV higher.", "The polarisations' onsets lie close together: their spread, from where one reaches 1 per μm to where all do, is 0.05 eV.", "Up to 12 eV, the mean ε₂, smoothed by 0.1 eV, has peaks of 4.9 at 5.7 eV, 2.3 at 7.3 eV, 2.0 at 8.2 eV and 3.4 at 9.6 eV."]}, "run_times": {"this_property": ["HSE06 single point with band energies (52 atoms, 12 k-points, bands at 8 k-points): 45 s on 16 vCPUs (AMD EPYC).", "r²SCAN+rVV10 single point with independent-particle optics (52 atoms, 32 k-points, 16-point k-mesh for the optics, 244 bands, k·p interpolation between the k-points): 51 s on 16 vCPUs (Intel Xeon).", "r²SCAN+rVV10 single point with independent-particle optics (52 atoms, 32 k-points, 1 k-point for the optics, 81 empty bands): 84 s on 16 vCPUs (Intel Xeon).", "Together these used 48 vCPU-minutes."]}}